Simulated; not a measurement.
{"formula": "Sb3TeSe6", "space_group": "P2_1/m", "property": "Mössbauer parameters", "of": {"nucleus": "121Sb"}, "method": {"name": "r²SCAN+rVV10", "program": "dft", "known_error": "In our tests its isomer shifts missed 16 measured ones by 0.5 mm/s on average, and its quadrupole couplings missed 83 measured ones of various elements, three of them Sb's, by 10% in the median."}, "notes": ["The parameters are for atoms at rest. Velocities are for the γ ray of 37.13 keV. The coupling is eQVzz, for the ground level's tabulated quadrupole moment Q of −543 mb (Stone, IAEA, INDC(NDS)-0833, 2021). A site's number counts its element's sites in the structure's order.", "The isomer shift is against InSb, from the density at the nucleus by a straight line that is fitted to the measured shifts of 16 sites. In our tests that line put InSb itself at +0.47 mm/s, and not at zero. How well it ranks similar crystals hasn't been tested.", "Spin–orbit coupling is left out, which can move the gradients at and beside Sb and Te. In our tests it moved some heavy elements' by next to nothing, and Bi's in Bi₂Se₃ by over half."], "values": {"sites": {"Sb1": {"isomer_shift_mm_per_s": -5.37, "quadrupole_coupling_mm_per_s": 8.13, "Vzz_1e21_V_per_m2": -18.6, "asymmetry": 0.11, "Vzz_axis": "at 39° to its shortest bond (to Se)"}, "Sb2": {"isomer_shift_mm_per_s": -7.07, "quadrupole_coupling_mm_per_s": 5.54, "Vzz_1e21_V_per_m2": -12.6, "asymmetry": 0.03, "Vzz_axis": "along c (towards a neighbouring Se)"}, "Sb3": {"isomer_shift_mm_per_s": -7.82, "quadrupole_coupling_mm_per_s": 1.39, "Vzz_1e21_V_per_m2": -3.18, "asymmetry": 0.25, "Vzz_axis": "along a"}}, "mean_isomer_shift_mm_per_s": -6.75}, "structure": {"cell": {"a": 11.933, "b": 4.264, "c": 12.201, "beta": 108.36}, "sites": [["Sb", "2e", 0.0663, 0.25, 0.3446], ["Sb", "2e", 0.4232, 0.25, 0.8642], ["Sb", "2e", 0.6445, 0.25, 0.5611], ["Te", "2e", 0.8483, 0.25, 0.0389], ["Se", "2e", 0.0276, 0.25, 0.8758], ["Se", "2e", 0.2492, 0.25, 0.2729], ["Se", "2e", 0.403, 0.25, 0.0721], ["Se", "2e", 0.4296, 0.25, 0.6033], ["Se", "2e", 0.753, 0.25, 0.2009], ["Se", "2e", 0.8698, 0.25, 0.51]], "relaxed_in": "r²SCAN+rVV10", "starting_structure": "a calculated one from the Alexandria database"}, "ground_state": {"method": "r²SCAN+rVV10", "program": "dft", "energy_above_hull_meV_per_atom": 80, "magnetic_order": "none"}, "notes_on_the_results": {"notes": ["By Löwdin's projections, Sb1's valence shell holds 1.88 s and 2.56 p electrons, of which the p orbital along the axis of Vzz holds 0.96 electrons, and the two across it 0.80 each on average; Sb2's valence shell holds 1.92 s and 2.45 p electrons, of which the p orbital along the axis of Vzz holds 0.85 electrons, and the two across it 0.80 each on average; Sb3's valence shell holds 1.95 s and 2.40 p electrons, of which the p orbital along the axis of Vzz holds 0.81 electrons, and the two across it 0.80 each on average. These counts move charge from anions to cations, so they compare only between sites with like neighbours, and to about 0.03 electron. In our tests an imbalance of under 0.2 electron followed the gradient poorly. In a few test crystals an s electron was worth about −19 mm/s of shift, and a p electron +1.", "The remaining notes are on the crystal's structure and ground state.", "Spin–orbit coupling takes the ground state's density of states at the Fermi level from 0.09 to 0.11 per eV per atom."]}, "run_times": {"this_property": ["r²SCAN+rVV10 single point with electric field gradients, 2 runs (20 atoms): 44 s (144 k-points) and 57 s (360 k-points) on 16 vCPUs (AMD EPYC).", "r²SCAN+rVV10 single point (20 atoms, 144 k-points): 48 s on 16 vCPUs (AMD EPYC).", "Together these used 40 vCPU-minutes."]}}